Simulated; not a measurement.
{"formula": "Cs2Pb2PaS6", "space_group": "C2/m", "property": "optical response and colour of a metal", "method": {"name": "r²SCAN+rVV10", "program": "dft", "known_error": "In our tests on 21 metals, its reflectance near 633 nm missed the measured one by 4 percentage points in the median, but by 19 to 28 in copper, TiN and AuAl₂, and in an earlier test by 38 in VN."}, "notes": ["The spectrum is that of independent particles, without local fields or spin–orbit coupling. The free electrons' damping isn't calculated, but taken as 0.1 eV. The transitions between bands are smeared by 0.1 eV, and their lifetimes, which would smooth peaks and dips, are left out.", "A reflectance is a flat surface's at normal incidence, and the colour is that of its mirror reflection in daylight. They and ε are means over polarisations. The film is free-standing and has that mean ε, and the sunlight is AM1.5G. The sphere is far smaller than the wavelength, and a value for a range is a mean over photon energy.", "Correlation, which makes the electrons of a narrow f band heavier, is left out, so the real plasma energies are probably lower. r²SCAN+rVV10 misplaces the f levels of Pa, so the transitions from or to them are unreliable.", "The lowest plasmon is taken as the first energy at which ε₁ rises through zero with an ε₂ under 2, or under 5 if that zero is sharp. The strongest peak of energy loss can lie far higher. Over 8 eV ε₁ often grazes zero, so the plasmon can be many eV wide, and another zero could have counted. Its energy hasn't been tested against measurement.", "The remaining notes are on the crystal's structure and ground state.", "Few compounds of Pa have been made, so a missing competing phase is likelier than usual."], "values": {"unscreened_plasma_energy_of_free_electrons_eV": 1.75, "least_unscreened_plasma_energy_over_polarisations_eV": 0.24, "polarisation_of_plasmon_and_onset": "in the direction in which the crystal conducts best", "lowest_plasmon_eV": 9.03, "interband_onset_eV": null, "reflectance_percent": {"450 nm": 24, "550 nm": 20, "633 nm": 17, "650 nm": 16}, "permittivity_at_633_nm": {"ε1": 5.9, "ε2": 0.33}, "interband_ε2": {"0.5 eV": 3.9, "0.75 eV": 0.83, "1 eV": 1.9, "1.25 eV": 1.4, "1.5 eV": 1.0, "2 eV": 0.4, "3 eV": 4.1, "5 eV": 11}, "colour_CIELAB": {"L*": 52, "a*": -1, "b*": -7, "C*": 7}, "sunlight_absorbed_by_an_opaque_piece_percent": 79, "daylight_through_a_10_nm_film_percent": 82, "width_of_hyperbolic_range_eV": 0.49, "absorption_of_a_small_sphere_in_water_um2_per_um3": {"400 to 700 nm": 4.1, "700 to 1350 nm": 4.5}, "mean_interband_ε2_from_800_to_2500_nm": 1.4}, "structure": {"cell": {"a": 7.159, "b": 12.209, "c": 8.545, "beta": 107.08}, "sites": [["Cs", "4g", 0, 0.1757, 0], ["Pb", "4h", 0, 0.333, 0.5], ["Pa", "2c", 0, 0, 0.5], ["S", "4i", 0.2393, 0, 0.3144], ["S", "8j", 0.2201, 0.1542, 0.6861]], "relaxed_in": "r²SCAN+rVV10", "starting_structure": "a calculated one from the Alexandria database"}, "ground_state": {"method": "r²SCAN+rVV10", "program": "dft", "energy_above_hull_meV_per_atom": 78, "magnetic_order": "none"}, "notes_on_the_results": {"notes": ["The free electrons' plasma energy is 1.75 eV (2.3 along b, 2.0 along a and 0.2 perpendicular to the ab plane). The plasmon is given for light polarised in the direction in which the crystal conducts best. That polarisation's ε₁ first rises through zero at 0.87 eV, but with an ε₂ of 2.4 that is too damped to count as a plasmon. With such a loss a zero counts only if its width is under a fifth of its energy, and this one's width is 0.23 eV, which depends on the assumed damping. The lowest zero that is sharp, or has little loss, is the plasmon at 9.03 eV.", "Up to 8 eV, the mean ε₂ of the transitions between bands has local peaks of 1.9 at 1.1 eV, 4.3 at 3.1 eV and 12 at 5.1 eV. For light polarised in the direction in which the crystal conducts best, the ε₂ of the transitions between bands is already over 1 at 0.3 eV, the lowest energy that is looked at, so no onset is given. But it falls under 1 higher up. Counting only energies below 5 eV, it stays there longest from 1.35 eV, and that stretch ends at 2.21 eV. A clear window, in which it stays under 1 just above the plasmon, is looked for only where the plasmon lies under 5 eV.", "Between 0.5 and 5 eV, a small sphere of it in water absorbs with its most prominent peak at 0.75 eV, where its cross-section for each volume is 21 μm² per μm³ and ε is −3.6 + 2.1i for the polarisation that absorbs most. The sphere's plasmon needs ε₁ near −3.5 and a small ε₂.", "From 0.3 eV, the lowest energy that is looked at, to 0.79 eV the crystal is hyperbolic: ε₁ is negative for one polarisation and positive for another, and in both larger in size than ε₂. The loss matters least at 0.64 eV, where ε is −8.6 + 3.4i along b and 6.0 + 0.05i perpendicular to the ab plane. Its upper end is set by the negative ε₁, and just beyond it ε is −1.9 + 2.0i along b.", "The remaining notes are on the crystal's structure and ground state.", "The ground state's Fermi level lies about 0.3 eV below a gap of about 1.6 eV, with 1 hole between them for every 11 atoms."]}, "run_times": {"this_property": ["r²SCAN+rVV10 single point with independent-particle optics (11 atoms, 180 k-points, 156 bands, k·p interpolation between the k-points): 22 s on 16 vCPUs (AMD EPYC)."]}}